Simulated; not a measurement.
{"formula": "Ru4InSn6", "space_group": "I-42m", "property": "plasma frequency and Fermi velocity", "method": {"name": "r²SCAN", "program": "The DFT code and BoltzTraP2 26.3.1", "known_error": "In our tests on 28 metals, its plasma frequencies missed the measured ones by 13% in the median and were mostly too high, most of all in the magnets Fe and FeSn, at 1.7 and 2.6 times the measured."}, "notes": ["BoltzTraP2 interpolated the bands from 219 irreducible k-points. The sums over the Fermi surface are at 300 K, without spin–orbit coupling. The plasma frequency is Drude's, unscreened. All electrons are taken to have one mean free path λ, which isn't calculated. Correlations that make electrons heavier are left out."], "values": {"plasma_frequency_eV": 1.75, "rms_fermi_velocity_1e5_m_per_s": 1.99, "resistivity_times_mean_free_path_1e-16_ohm_m2": 36.1, "lowest_plasma_frequency_eV": 1.18, "highest_plasma_frequency_eV": 1.98, "resistivity_times_mean_free_path_along_best_axis_1e-16_ohm_m2": 29.0, "resistivity_times_mean_free_path_along_worst_axis_1e-16_ohm_m2": 71.1}, "structure": {"cell": {"a": 6.76, "c": 10.048}, "sites": [["Ru", "8i", 0.1794, 0.1794, 0.4221], ["In", "2a", 0, 0, 0], ["Sn", "4c", 0, 0.5, 0], ["Sn", "8i", 0.1698, 0.1698, 0.7085]], "relaxed_in": "r²SCAN", "starting_structure": "a calculated one from the Alexandria database"}, "ground_state": {"method": "r²SCAN", "program": "dft", "energy_above_hull_meV_per_atom": 66, "magnetic_order": "none"}, "notes_on_the_results": {"notes": ["The plasma frequency is 1.98 eV in the ab plane and 1.18 along c, with a root mean square of 1.75. On their own k-mesh, these sums have 0.62 states per eV and atom at the Fermi level.", "The resistivity times λ is 29.0 × 10⁻¹⁶ Ω m² in the ab plane and 71.1 along c, with a harmonic mean of 36.1."]}, "run_times": {"this_property": ["r²SCAN single point with band energies (11 atoms, 200 k-points, bands at 40 k-points): 20 s on 4 vCPUs (AMD EPYC).", "r²SCAN single point with band energies, 4 runs (11 atoms, 200 k-points): from 17 s (bands at 102 k-points) to 34 s (bands at 320 k-points) on 16 vCPUs (AMD EPYC), summing to 1.8 min.", "BoltzTraP2, band interpolation and Boltzmann transport, 3 runs (11 atoms, 6 bands): from 3 s (40 irreducible k-points) to 4 s (219 irreducible k-points) on 4 vCPUs (AMD EPYC), summing to 10 s.", "Together these used 31 vCPU-minutes."]}}